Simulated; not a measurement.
{"material": "amorphous Si₅₁Ca₄₉ oxynitride with 39% N", "nominal_atomic_percent": {"Ca": 21.65, "N": 21.77, "O": 34.05, "Si": 22.53}, "how_its_cells_were_made": "The learned potential PET-MAD-S 1.6 cooled 6 melts of about 101 atoms (starting temperature 3700 to 4200 K) at 81 to 93 K/ps, with its pressure corrected to DFT's, to 45% of their starting temperature, and then to 300 K in a few ps. VASP, in r²SCAN+rVV10 without spin, then relaxed each glass's atoms and volume at 0 K. Springs kept the hot anions from pairing. So fast a quench leaves more disorder than a real glass has, and the composition may really crystallise or unmix.", "cell": "Number 4 of 6. One cell's values scatter about the glass's.", "atoms_in_the_cell": {"Ca": 22, "N": 22, "O": 35, "Si": 23}, "structure": {"method": "A learned potential's quench, last relaxed in r²SCAN+rVV10 by our DFT code.", "cubic_cell_side_angstrom": 11.023, "positions_angstrom": {"Ca": [[8.66, 0.43, 0.51], [7.17, 0.87, 4.36], [7.33, 4.13, 5.63], [4.74, 8.55, 8.17], [1.52, 1.7, 1.41], [7.22, 9.25, 2.77], [6.47, 7.16, 0.22], [4.16, 4.27, 3.75], [8.29, 6.7, 7.82], [1.83, 9.85, 3.25], [1.28, 6.37, 1.82], [2.47, 7.15, 5.52], [9.65, 10.36, 6.62], [2.07, 3.59, 9.24], [6.45, 3.42, 1.37], [2.06, 7.96, 9.96], [4.9, 10.48, 0.64], [9.9, 5.43, 10.54], [4.63, 2.04, 6.6], [10.77, 1.11, 9.29], [9.27, 7.71, 4.43], [1.67, 1.16, 5.72]], "N": [[9.06, 1.97, 7.86], [6.64, 4.8, 3.56], [3.92, 0.7, 4.7], [5.78, 4.88, 10.5], [0.48, 4.17, 1.83], [6.34, 2.71, 8.77], [10.98, 8.05, 0.1], [0.24, 3.51, 4.88], [7.65, 6.92, 2.56], [6.86, 0.31, 8.59], [9.06, 9.84, 9.48], [9.32, 5.45, 4.27], [2.85, 10.03, 8.81], [10.28, 2.03, 2.7], [5.3, 9.74, 6.18], [2.41, 9.77, 5.85], [0.09, 10.57, 1.79], [6.79, 7.41, 5.13], [8.7, 4.3, 1.57], [10.66, 0.53, 4.65], [1.44, 8.01, 7.67], [6.4, 5.31, 7.7]], "O": [[8.46, 7.2, 10.15], [4.29, 7.12, 9.94], [6.76, 1.88, 6.29], [0.39, 6.03, 6.07], [2.29, 2.75, 3.38], [7.25, 8.78, 7.6], [2.76, 8.04, 1.86], [10.49, 6.38, 8.58], [4.42, 0.95, 9.85], [10.94, 3.59, 8.85], [0.6, 10.81, 7.54], [10.97, 8.15, 2.89], [7.9, 9.81, 5.18], [8.65, 2.54, 4.76], [6.56, 1.28, 0.2], [4.19, 6.77, 6.77], [8.95, 9.08, 1.02], [5.74, 11.0, 2.78], [3.87, 4.83, 8.51], [3.27, 0.35, 2.03], [2.02, 5.37, 3.74], [2.84, 5.12, 10.84], [1.88, 1.37, 10.16], [4.58, 4.21, 5.99], [3.89, 8.99, 3.93], [10.04, 2.31, 0.18], [2.81, 1.69, 7.82], [8.38, 4.38, 9.15], [4.99, 2.43, 2.76], [9.88, 8.04, 6.61], [5.35, 8.55, 1.64], [9.42, 4.51, 6.78], [4.75, 6.64, 3.28], [6.31, 9.23, 10.04], [8.6, 11.01, 2.76]], "Si": [[7.41, 1.71, 7.75], [9.41, 8.48, 10.48], [6.41, 6.51, 3.74], [10.37, 4.89, 5.43], [10.16, 2.23, 4.4], [10.6, 8.96, 1.52], [6.71, 8.91, 5.92], [9.51, 3.57, 8.15], [6.64, 4.37, 9.09], [4.78, 5.33, 7.16], [1.22, 3.96, 3.41], [10.06, 3.26, 1.54], [0.06, 7.16, 7.32], [6.01, 1.33, 9.7], [8.26, 5.28, 2.91], [4.21, 5.5, 10.04], [10.17, 0.35, 2.98], [3.98, 10.09, 5.26], [1.79, 9.66, 7.45], [7.42, 9.77, 8.98], [4.41, 0.94, 3.09], [4.18, 8.05, 2.62], [2.93, 0.67, 9.11]]}}, "density": {"method": "The volume that VASP's r²SCAN+rVV10 gave after the learned potential's quench.", "known_error": "It was 4% from the measured density (root mean square) in 45 oxide glasses and dense films.", "g_per_cm3": 2.97}, "thermal_conductivity": {"method": "Calculated by the harmonic theory of Allen and Feldman, in r²SCAN+rVV10 without spin, by our plane-wave PAW DFT code. That relaxed the cell's atoms again at its volume, to 0.003 eV/Å, and found its force constants by perturbation theory, at 500 eV and Γ. They were interpolated to 4×4×4 wavevectors, with the long-ranged forces of the Born charges. A mode's diffusivity sums its couplings to the others by the heat flux, and we gave that sum's delta function a Gaussian's standard deviation of 1.3 meV, which is four spacings of the lower half of the modes. The modes have Bose–Einstein statistics, and the structure is frozen at every temperature. Anharmonicity, the long free paths of sound waves, any electrons' heat and a film's interfaces are left out.", "known_error": "It usually reads low, and it failed its check on films. For about 55 bulk oxide glasses at room temperature, it gave a median 0.8 of the measured value, and 0.65 to 1.1 for eight in ten. About a quarter of those were measured as diffusivities, which we multiplied by our own heat capacities. For 19 oxide and nitride films the median was 0.8 too, but that range was 0.5 to 1.6, and it predicted the changes between one laboratory's films no better than assuming none. In–Zn and In–Ga–Zn oxides read 0.45 to 0.75, and no oxide of Hf or Zr could be checked. Other temperatures are nearly unchecked, and the cold values can be much lower still, as Si₃N₄'s was at 100 K.", "at_300_k_w_per_m_k": 0.892, "along_x_y_and_z_at_300_k_w_per_m_k": [0.943, 0.895, 0.837], "by_temperature_w_per_m_k": {"100 K": 0.468, "150 K": 0.646, "200 K": 0.76, "250 K": 0.837, "300 K": 0.892, "400 K": 0.963, "500 K": 1.0, "600 K": 1.03}}, "dielectric_response": {"method": "Perturbation theory in r²SCAN+rVV10 by our DFT code, on a shifted 2×2×2 mesh, with the ions' part from the harmonic modes at Γ. One soft mode can dominate that part in a cell.", "known_error": "These weren't themselves checked against measurements. In 356 oxide cells both constants were a median 2% above those of a method in VASP, whose static constant erred by about 25% against measured oxides. That one was 1.6 to 1.8 times too high for five of nine films with much La or Zr, and only 0.4 to 0.6 of the four highest measured constants, those of Nb₂O₅, SrTa₂O₆, LaLuO₃ and a bismuth borate.", "electronic_dielectric_constant": 3.31, "static_dielectric_constant": 11.5, "mean_born_charges_e": {"Ca": 2.39, "N": -2.29, "O": -2.0, "Si": 2.95}}, "run_times": ["r²SCAN+rVV10 relaxation, perturbation theory with a field and Allen–Feldman sums in our DFT code (102 atoms): 467 s on 16 vCPUs (AMD EPYC)."]}